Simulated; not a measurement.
{"material": "amorphous SiO₂/largely crystalline HfO₂ with an oxide layer of 75% Mo and 25% Ge", "family": "dipole layers between amorphous silica and largely crystalline hafnia", "design": {"dopant": "Ge", "codopant": "Mo", "share": 75}, "added_cations_1e14_per_cm2": {"Ge": 1.81, "Mo": 5.44}, "method": "Learned potentials made this structure. NEP89 quenched the two films, and PET-MAD relaxed them, and then, with every mass set to 25 u, melted the middle of the stack at 5000 K, held it at 3200 K for 4.5 ps, cooled it to 1400 K in 9 ps and then to 100 K, and relaxed it. r²SCAN at 500 eV (PAW, Γ point, dipole correction) then relaxed it for up to 12 steps, towards 0.12 eV/Å. Atoms tagged 0 stayed where the potentials put them, and those tagged 2 moved as one body. The undoped stacks' and crystalline oxides' values were calculated beforehand in the DFT code, with the same PAW files. A threshold shift is the vacuum step of a blank, which is the same stack with a layer of HfO₂, less this stack's.", "check_against_measurements": "This method missed its check: for six elements, differences between mean shifts were 0.32 V off, where 0.25 was allowed and predicting no change gives 0.44. That supports a large change's direction, and not its size. The other quantities are unchecked. No measured shift was compared for Ge. No measured shift was compared for Mo.", "limits": "There is no silicon channel, gate metal or fixed charge, and the layer was put at the interface by hand. The potentials have no explicit long-range electrostatics. PET-MAD's energies favour large dipoles more than r²SCAN's do, so it probably exaggerates differences between layers. The slab's free faces can set its gap. The melt's height is fixed by an assumed volume for each oxide, which the added thickness mostly repeats.", "note": "This is one small glass. Its step scatters from glass to glass by 0.6 to 1.2 V, depending on the layer, so only the mean of many is a prediction. A state's shares are as the DFT code divides it among the atoms, and another division would give other shares.", "zero_of_the_shifts": "The blank only adds HfO₂ to HfO₂, which should shift nothing, yet its vacuum step lies 0.26 ± 0.05 V from that of the stack with no layer, for an unknown cause. So the zero of these shifts is unsure by about that much, and those from the blank were mostly more negative than the measured ones. This layer's mean shift is negative from the blank and positive from the stack with no layer, so the calculation doesn't show which way it moves a threshold.", "threshold_shift_of_all_cells_V": {"mean": -0.179, "standard_error": 0.084, "cells": 123, "mean_from_the_stack_with_no_layer": 0.086}, "r2SCAN": {"vacuum_step_hafnia_less_silica_eV": -0.415, "slab_gap_eV": 1.835, "highest_filled_state_shares": {"Si": 0.0, "O": 0.93, "Hf": 0.07, "Mo": 0.0, "Ge": 0.0}, "lowest_empty_state_shares": {"Si": 0.0, "O": 0.38, "Hf": 0.04, "Mo": 0.57, "Ge": 0.0}, "threshold_shift_V": -1.437, "largest_force_left_eV_per_angstrom": 0.462, "dopants": {"Ge": {"effective_coordination_number": 3.98, "oxygen_bond_angstrom": 1.733, "share_of_its_oxygens_on_Si": 0.62, "share_of_its_oxygens_on_Hf": 0.38}, "Mo": {"effective_coordination_number": 3.96, "oxygen_bond_angstrom": 1.78, "share_of_its_oxygens_on_Si": 0.21, "share_of_its_oxygens_on_Hf": 0.46}}, "Si_O_Si_bridges": 42, "oxygens_on_one_Si": 12, "O_O_bonds": 0}, "structure_from_the_learned_potentials": {"cell_angstrom": [10.5, 10.5, 30.0], "elements": "Si Si Si O O O O O Si O O O O O O O O O Si O Si O O O Si O O O O O Si O Si O O Si Si O Si Si Si O O O Si O O O Si O O Si O Si Si O O O O O O O O Si O O O Si Si O Si Si Hf O O Hf Hf O Hf O O O O O O Hf O Hf O Hf Hf O O Hf Hf O O O O Hf O O Hf O O O O Hf Hf Hf O Hf O O O O O Hf O O O O O Hf O Hf Hf O Hf O O O Hf O Hf O O O O O Hf O O O O O O O O Mo O Mo O O Mo O O O O O Mo O O Ge O Mo O Ge O Mo O O O O", "tags": "101000110010010110110100101010110101100011110110011011010001100101011000122122212221121222221212122211121121112211112121112121221111222221211121111111111111111111111111111111", "positions_angstrom": [[4.548, 8.541, 11.103], [5.356, 6.507, 5.683], [5.575, 1.537, 9.006], [4.18, 5.397, 5.522], [1.628, 4.806, 5.451], [1.114, 8.47, 7.617], [4.811, 2.354, 10.186], [7.896, 8.643, 10.877], [8.049, 5.33, 5.895], [6.78, 2.412, 8.348], [9.559, 2.31, 12.822], [6.089, 2.103, 5.831], [2.906, 4.525, 7.747], [5.457, 4.316, 11.844], [0.042, 10.028, 5.819], [7.793, 3.311, 11.29], [4.205, 7.284, 12.041], [6.75, 5.894, 5.09], [2.882, 5.596, 8.942], [6.508, 0.221, 17.594], [1.043, 8.726, 6.025], [5.266, 8.034, 9.708], [2.514, 9.02, 5.466], [9.442, 9.755, 8.151], [0.569, 1.769, 9.319], [4.476, 9.098, 7.37], [3.213, 9.396, 10.8], [7.927, 3.803, 6.404], [1.26, 10.199, 12.484], [8.487, 1.21, 6.6], [7.015, 4.485, 12.071], [1.182, 3.252, 9.366], [0.017, 8.71, 8.775], [7.472, 5.955, 11.568], [3.513, 2.834, 5.81], [10.082, 3.336, 13.96], [8.726, 1.995, 11.471], [0.571, 7.324, 5.365], [4.574, 1.642, 6.183], [4.758, 7.742, 8.203], [4.28, 3.654, 10.987], [1.666, 0.874, 10.094], [5.65, 9.518, 11.808], [6.306, 0.19, 9.597], [0.358, 5.767, 5.804], [9.667, 1.786, 10.165], [0.658, 9.055, 10.194], [5.62, 6.753, 7.266], [9.351, 6.058, 8.33], [1.474, 5.945, 9.658], [9.264, 4.881, 9.436], [4.083, 9.208, 5.789], [3.793, 4.868, 10.061], [0.174, 5.833, 12.758], [9.804, 0.37, 7.023], [9.602, 7.422, 9.1], [4.896, 7.964, 5.064], [0.142, 5.61, 7.425], [4.504, 1.344, 7.787], [7.834, 0.66, 11.665], [4.005, 2.186, 14.59], [0.369, 1.413, 7.727], [4.37, 0.25, 5.365], [8.226, 7.375, 11.846], [9.456, 5.36, 5.068], [0.386, 4.576, 11.734], [3.315, 7.041, 8.37], [1.726, 9.998, 10.949], [6.946, 10.007, 10.954], [8.207, 6.273, 7.216], [3.06, 4.377, 6.123], [7.349, 2.369, 6.812], [3.414, 6.958, 13.79], [9.974, 5.272, 24.88], [6.477, 8.078, 24.935], [4.728, 5.154, 20.724], [1.228, 9.23, 24.504], [9.976, 0.022, 24.881], [8.225, 3.979, 24.509], [5.279, 1.414, 19.714], [1.226, 7.76, 23.114], [1.224, 5.235, 22.922], [2.975, 5.272, 24.875], [2.37, 3.851, 16.205], [9.344, 7.624, 17.294], [2.976, 1.396, 23.405], [9.94, 4.18, 20.379], [8.228, 9.229, 24.508], [6.473, 2.829, 24.936], [6.475, 1.393, 23.41], [1.225, 3.98, 24.503], [8.223, 2.508, 23.122], [4.587, 3.811, 19.104], [2.977, 6.646, 23.405], [10.042, 2.312, 19.451], [4.734, 10.485, 22.923], [9.782, 6.624, 21.38], [2.977, 8.082, 24.931], [4.731, 5.236, 22.924], [4.726, 3.979, 24.506], [2.869, 1.244, 21.305], [2.202, 6.498, 16.511], [3.194, 2.321, 19.639], [8.226, 7.759, 23.119], [10.446, 1.908, 17.492], [9.114, 2.963, 15.257], [8.225, 5.232, 22.925], [1.209, 10.405, 20.91], [8.191, 5.264, 20.774], [0.694, 7.854, 16.64], [4.728, 7.76, 23.117], [9.974, 1.393, 23.408], [1.337, 1.118, 19.34], [2.895, 6.471, 21.224], [7.684, 4.843, 18.445], [6.635, 6.533, 21.357], [8.225, 10.483, 22.926], [8.485, 8.393, 21.008], [6.475, 5.27, 24.882], [10.037, 9.294, 20.515], [2.532, 9.0, 20.66], [1.528, 9.249, 17.674], [1.224, 10.485, 22.921], [1.345, 5.118, 20.725], [9.979, 8.081, 24.931], [3.051, 7.68, 19.402], [4.729, 9.23, 24.506], [1.224, 2.508, 23.114], [1.549, 0.807, 17.226], [2.956, 3.972, 21.0], [3.813, 4.92, 14.263], [1.578, 0.583, 15.222], [6.477, 6.643, 23.409], [4.726, 2.51, 23.116], [9.975, 6.644, 23.407], [6.476, 0.02, 24.884], [2.977, 0.022, 24.874], [6.476, 7.404, 17.619], [2.974, 2.832, 24.929], [4.63, 6.537, 19.368], [6.478, 3.059, 18.828], [10.162, 1.401, 21.263], [9.976, 2.831, 24.933], [6.836, 1.536, 14.445], [8.319, 7.004, 19.517], [1.533, 6.311, 18.972], [1.157, 3.053, 14.106], [6.575, 3.999, 20.676], [0.33, 8.638, 14.897], [5.77, 10.261, 19.036], [10.424, 5.053, 16.921], [2.99, 3.38, 14.013], [5.23, 7.218, 14.826], [3.242, 1.601, 17.759], [1.562, 4.881, 17.355], [7.66, 7.827, 13.311], [9.848, 4.957, 13.872], [1.57, 3.77, 18.924], [6.513, 3.199, 16.655], [3.177, 3.236, 12.142], [7.92, 6.547, 17.744], [4.396, 9.221, 18.665], [7.796, 6.16, 15.777], [0.402, 4.631, 10.025], [1.574, 6.368, 13.293], [6.95, 7.579, 14.961], [9.791, 7.022, 12.08], [1.517, 9.739, 14.166], [6.958, 9.439, 20.132], [7.292, 3.006, 15.082], [7.219, 9.069, 15.663], [2.972, 8.787, 14.257], [8.102, 2.064, 19.247], [7.113, 4.278, 13.724]]}, "structure_after_r2SCAN": {"cell_angstrom": [10.5, 10.5, 30.0], "elements": "Si Si Si O O O O O Si O O O O O O O O O Si O Si O O O Si O O O O O Si O Si O O Si Si O Si Si Si O O O Si O O O Si O O Si O Si Si O O O O O O O O Si O O O Si Si O Si Si Hf O O Hf Hf O Hf O O O O O O Hf O Hf O Hf Hf O O Hf Hf O O O O Hf O O Hf O O O O Hf Hf Hf O Hf O O O O O Hf O O O O O Hf O Hf Hf O Hf O O O Hf O Hf O O O O O Hf O O O O O O O O Mo O Mo O O Mo O O O O O Mo O O Ge O Mo O Ge O Mo O O O O", "tags": "101000110010010110110100101010110101100011110110011011010001100101011000122122212221121222221212122211121121112211112121112121221111222221211121111111111111111111111111111111", "positions_angstrom": [[4.546, 8.536, 11.135], [5.356, 6.507, 5.683], [5.576, 1.542, 9.006], [4.18, 5.397, 5.522], [1.628, 4.806, 5.451], [1.114, 8.47, 7.617], [4.827, 2.369, 10.178], [7.896, 8.691, 10.902], [8.049, 5.33, 5.895], [6.78, 2.412, 8.348], [9.596, 2.387, 12.769], [6.089, 2.103, 5.831], [2.906, 4.525, 7.747], [5.53, 4.325, 11.814], [0.042, 10.028, 5.819], [7.83, 3.329, 11.228], [4.261, 7.313, 12.131], [6.75, 5.894, 5.09], [2.906, 5.597, 8.94], [6.979, 0.669, 17.394], [1.043, 8.726, 6.025], [5.251, 8.029, 9.718], [2.514, 9.02, 5.466], [9.442, 9.755, 8.151], [0.582, 1.772, 9.317], [4.476, 9.098, 7.37], [3.194, 9.36, 10.805], [7.927, 3.803, 6.404], [1.26, 10.322, 12.455], [8.487, 1.21, 6.6], [7.086, 4.542, 11.978], [1.167, 3.263, 9.43], [0.017, 8.71, 8.775], [7.557, 5.973, 11.388], [3.513, 2.834, 5.81], [10.162, 3.39, 13.914], [8.743, 2.009, 11.451], [0.571, 7.324, 5.365], [4.574, 1.642, 6.183], [4.758, 7.742, 8.203], [4.336, 3.699, 10.957], [1.708, 0.866, 10.029], [5.629, 9.57, 11.793], [6.312, 0.202, 9.588], [0.358, 5.767, 5.804], [9.678, 1.73, 10.154], [0.642, 9.08, 10.197], [5.62, 6.753, 7.266], [9.351, 6.058, 8.33], [1.511, 5.943, 9.671], [9.284, 4.868, 9.416], [4.083, 9.208, 5.789], [3.894, 4.913, 10.01], [0.193, 5.964, 12.831], [9.804, 0.37, 7.023], [9.61, 7.416, 9.109], [4.896, 7.964, 5.064], [0.142, 5.61, 7.425], [4.504, 1.344, 7.787], [7.819, 0.703, 11.682], [4.038, 2.399, 14.577], [0.369, 1.413, 7.727], [4.37, 0.25, 5.365], [8.179, 7.404, 11.861], [9.456, 5.36, 5.068], [0.353, 4.731, 11.758], [3.315, 7.041, 8.37], [1.733, 10.019, 10.938], [6.938, 10.044, 10.965], [8.207, 6.273, 7.216], [3.06, 4.377, 6.123], [7.349, 2.369, 6.812], [3.423, 7.162, 13.916], [10.314, 5.981, 24.754], [6.818, 8.788, 24.81], [4.912, 5.804, 20.593], [1.568, 9.939, 24.379], [10.316, 0.731, 24.756], [8.565, 4.688, 24.383], [5.586, 2.066, 19.408], [1.566, 8.469, 22.988], [1.564, 5.945, 22.796], [3.315, 5.981, 24.75], [2.314, 4.239, 15.918], [9.549, 8.37, 17.186], [3.316, 2.106, 23.28], [10.251, 4.838, 20.191], [8.568, 9.938, 24.383], [6.813, 3.538, 24.811], [6.815, 2.102, 23.285], [1.566, 4.689, 24.378], [8.564, 3.218, 22.997], [4.853, 4.465, 18.983], [3.317, 7.355, 23.28], [10.302, 2.933, 19.335], [5.074, 11.194, 22.798], [10.161, 7.256, 21.226], [3.317, 8.791, 24.806], [5.071, 5.946, 22.798], [5.066, 4.689, 24.38], [3.207, 1.931, 21.158], [2.603, 6.904, 16.262], [3.483, 2.945, 19.469], [8.567, 8.468, 22.994], [10.728, 2.45, 17.385], [9.194, 2.978, 15.198], [8.565, 5.942, 22.8], [1.518, 11.043, 20.806], [8.501, 5.962, 20.644], [0.997, 8.224, 16.806], [5.069, 8.47, 22.992], [10.314, 2.103, 23.283], [1.629, 1.737, 19.223], [3.17, 7.159, 21.074], [7.986, 5.511, 18.336], [7.1, 7.36, 21.245], [8.565, 11.193, 22.8], [8.749, 9.054, 20.892], [6.815, 5.979, 24.757], [10.353, 9.925, 20.426], [2.9, 9.696, 20.543], [1.95, 9.682, 17.685], [1.564, 11.194, 22.796], [1.576, 5.879, 20.596], [10.319, 8.791, 24.806], [3.364, 8.413, 19.239], [5.07, 9.939, 24.381], [1.564, 3.218, 22.989], [1.81, 1.297, 17.151], [3.149, 4.654, 20.806], [3.929, 5.083, 14.108], [1.745, 0.809, 15.196], [6.817, 7.353, 23.284], [5.067, 3.22, 22.991], [10.315, 7.354, 23.282], [6.816, 0.729, 24.759], [3.317, 0.732, 24.749], [6.724, 8.053, 17.323], [3.314, 3.541, 24.804], [4.927, 7.204, 19.257], [6.776, 3.791, 18.751], [10.48, 2.073, 21.137], [10.316, 3.541, 24.808], [6.743, 1.81, 14.523], [8.606, 7.681, 19.363], [1.811, 7.031, 18.732], [1.232, 3.078, 13.973], [6.829, 4.761, 20.578], [0.68, 8.816, 14.982], [6.15, 10.898, 18.832], [10.691, 5.891, 16.847], [3.041, 3.569, 13.934], [5.21, 7.416, 15.002], [3.457, 2.215, 17.573], [1.828, 5.398, 17.121], [7.39, 7.685, 13.253], [9.959, 5.016, 13.948], [1.883, 4.435, 18.69], [6.682, 3.694, 16.605], [3.2, 3.324, 12.07], [8.199, 7.217, 17.594], [4.757, 9.87, 18.496], [8.114, 6.654, 15.729], [0.408, 4.668, 10.055], [1.604, 6.516, 13.319], [6.906, 7.892, 14.992], [9.734, 7.141, 12.237], [1.707, 9.972, 14.131], [7.272, 10.154, 20.038], [7.39, 3.245, 15.049], [7.158, 9.542, 15.174], [3.193, 9.09, 14.037], [8.359, 2.717, 19.15], [7.27, 4.448, 13.634]]}, "run_times": ["melt and quench of 2 cells with the learned potential PET-MAD, 64 runs (174 atoms): 3,781 to 7,024 s each on 4 vCPUs (AMD EPYC, Intel Xeon).", "r²SCAN relaxation, 128 runs (174 atoms): 132 to 1,080 s each on 16 vCPUs (AMD EPYC, Intel Xeon).", "HSE06 single point, 3 runs (174 atoms): 662 to 1,084 s each on 16 vCPUs (AMD EPYC, Intel Xeon)."]}